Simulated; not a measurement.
{"formula": "Cs4CdNi3F12", "space_group": "R-3m", "property": "infrared spectrum", "method": {"name": "r²SCAN+U (U = 2.4 eV on Ni), from the harmonic vibrations at Γ and the Born charges, with those charges from Berry phases, and with the electronic permittivity in HSE06", "program": "dft", "known_error": "In our tests of r²SCAN on 200 measured infrared and Raman lines of 41 crystals, half of the frequencies were within 1.6% and nine in ten within 7%, soft ones worst, but no intensity was compared with a measurement; none of those tests was on a magnet."}, "notes": ["In our tests HSE06's electronic permittivity was 5% below the measured one in MnO, and 7 to 25% below PBEsol+U's in four oxides.", "By symmetry, the optical modes are 7A1g + 9Eg, seen in Raman spectra alone; 8A2u + 10Eu, seen in infrared spectra alone; and 2A1u + 2A2g, seen in neither.", "Only a few kinds of bond are examined in naming a mode's motion, so it may also stretch others.", "The magnetic order has less symmetry than the atoms, and the modes are averaged over its domains, so any splitting that it causes is left out.", "The lines are at their harmonic, transverse frequencies. Stability away from Γ wasn't calculated. Intensities are areas, averaged over directions and for a mole of the formula as it's written. A relative one has the largest as 100, and is null where symmetry forbids the line. Brackets give the direction of the field that is absorbed. Only the main shares of the kinetic energy are given.", "The remaining notes are on the crystal's structure and ground state.", "In our tests on five chlorides and bromides, the gap in r²SCAN with a U was up to 1.5 eV too narrow. We have tested no fluoride, whose gap may be several eV too narrow.", "r²SCAN+U can choose the wrong magnetic order, or give one to a crystal that really has none."], "structure": {"cell": {"a": 6.208, "c": 30}, "sites": [["Cs", "6c", 0, 0, 0.1298], ["Cs", "6c", 0, 0, 0.2859], ["Cd", "3a", 0, 0, 0], ["Ni", "3b", 0, 0, 0.5], ["Ni", "6c", 0, 0, 0.4102], ["F", "18h", 0.1414, 0.8586, 0.4562], ["F", "18h", 0.1591, 0.8409, 0.6251]], "relaxed_in": "r²SCAN+U (U = 2.4 eV on Ni)", "starting_structure": "a measured one from the Crystallography Open Database"}, "values": {"infrared_active_lines": 18, "strongest_line_cm-1": 392, "its_intensity_km_per_mol": 1342, "total_intensity_km_per_mol": 3715, "highest_polar_longitudinal_frequency_cm-1": 464, "lines": [{"frequency_cm-1": 62, "symmetry": "Eu (⊥ c)", "relative_intensity": 0, "raman_active": false, "kinetic_energy": "Cs 81%"}, {"frequency_cm-1": 62, "symmetry": "Eg", "relative_intensity": null, "raman_active": true, "kinetic_energy": "Cs 82%"}, {"frequency_cm-1": 64, "symmetry": "A1g", "relative_intensity": null, "raman_active": true, "kinetic_energy": "Cs 100%"}, {"frequency_cm-1": 67, "symmetry": "A2u (∥ c)", "relative_intensity": 2, "raman_active": false, "kinetic_energy": "Cs 90%"}, {"frequency_cm-1": 74, "symmetry": "A1g", "relative_intensity": null, "raman_active": true, "kinetic_energy": "Cs 99%"}, {"frequency_cm-1": 78, "symmetry": "Eg", "relative_intensity": null, "raman_active": true, "kinetic_energy": "Cs 97%"}, {"frequency_cm-1": 82, "symmetry": "A2u (∥ c)", "relative_intensity": 4, "raman_active": false, "kinetic_energy": "Cs 56%, Cd 16%"}, {"frequency_cm-1": 98, "symmetry": "Eu (⊥ c)", "relative_intensity": 10, "raman_active": false, "kinetic_energy": "Cs 52%, Cd 20%, F 16%"}, {"frequency_cm-1": 109, "symmetry": "Eg", "relative_intensity": null, "raman_active": true, "kinetic_energy": "F 68%, Cs 18%"}, {"frequency_cm-1": 112, "symmetry": "Eu (⊥ c)", "relative_intensity": 2, "raman_active": false, "kinetic_energy": "F 49%, Ni 32%"}, {"frequency_cm-1": 114, "symmetry": "A2g", "relative_intensity": null, "raman_active": false, "kinetic_energy": "F 100%"}, {"frequency_cm-1": 143, "symmetry": "A1u", "relative_intensity": null, "raman_active": false, "kinetic_energy": "F 100%"}, {"frequency_cm-1": 145, "symmetry": "A2u (∥ c)", "relative_intensity": 5, "raman_active": false, "kinetic_energy": "Cd 64%, F 17%, Ni 17%"}, {"frequency_cm-1": 149, "symmetry": "Eg", "relative_intensity": null, "raman_active": true, "kinetic_energy": "F 77%, Ni 20%"}, {"frequency_cm-1": 152, "symmetry": "Eu (⊥ c)", "relative_intensity": 19, "raman_active": false, "kinetic_energy": "F 62%, Cd 33%"}, {"frequency_cm-1": 158, "symmetry": "A2g", "relative_intensity": null, "raman_active": false, "kinetic_energy": "F 100%"}, {"frequency_cm-1": 172, "symmetry": "A1g", "relative_intensity": null, "raman_active": true, "kinetic_energy": "F 59%, Ni 40%"}, {"frequency_cm-1": 176, "symmetry": "Eu (⊥ c)", "relative_intensity": 16, "raman_active": false, "kinetic_energy": "F 75%"}, {"frequency_cm-1": 180, "symmetry": "A1u", "relative_intensity": null, "raman_active": false, "kinetic_energy": "F 100%"}, {"frequency_cm-1": 201, "symmetry": "A2u (∥ c)", "relative_intensity": 20, "raman_active": false, "kinetic_energy": "F 82%"}, {"frequency_cm-1": 204, "symmetry": "Eg", "relative_intensity": null, "raman_active": true, "kinetic_energy": "F 97%"}, {"frequency_cm-1": 209, "symmetry": "Eu (⊥ c)", "relative_intensity": 4, "raman_active": false, "kinetic_energy": "Ni 51%, F 43%"}, {"frequency_cm-1": 229, "symmetry": "A1g", "relative_intensity": null, "raman_active": true, "kinetic_energy": "F 71%, Ni 29%"}, {"frequency_cm-1": 242, "symmetry": "Eg", "relative_intensity": null, "raman_active": true, "kinetic_energy": "F 69%, Ni 31%"}, {"frequency_cm-1": 256, "symmetry": "Eg", "relative_intensity": null, "raman_active": true, "kinetic_energy": "F 98%"}, {"frequency_cm-1": 259, "symmetry": "Eu (⊥ c)", "relative_intensity": 17, "raman_active": false, "kinetic_energy": "F 85%"}, {"frequency_cm-1": 271, "symmetry": "A2u (∥ c)", "relative_intensity": 4, "raman_active": false, "kinetic_energy": "Ni 68%, F 29%"}, {"frequency_cm-1": 279, "symmetry": "Eu (⊥ c)", "relative_intensity": 3, "raman_active": false, "kinetic_energy": "F 84%", "motion": "stretches Ni–F"}, {"frequency_cm-1": 328, "symmetry": "Eg", "relative_intensity": null, "raman_active": true, "kinetic_energy": "F 100%", "motion": "stretches Ni–F"}, {"frequency_cm-1": 343, "symmetry": "A2u (∥ c)", "relative_intensity": 58, "raman_active": false, "kinetic_energy": "F 69%, Ni 31%", "motion": "stretches Ni–F"}, {"frequency_cm-1": 353, "symmetry": "Eg", "relative_intensity": null, "raman_active": true, "kinetic_energy": "F 77%, Ni 23%", "motion": "stretches Ni–F"}, {"frequency_cm-1": 377, "symmetry": "Eu (⊥ c)", "relative_intensity": 6, "raman_active": false, "kinetic_energy": "F 86%", "motion": "stretches Ni–F"}, {"frequency_cm-1": 389, "symmetry": "A1g", "relative_intensity": null, "raman_active": true, "kinetic_energy": "F 75%, Ni 24%", "motion": "stretches Ni–F"}, {"frequency_cm-1": 392, "symmetry": "Eu (⊥ c)", "relative_intensity": 100, "raman_active": false, "kinetic_energy": "F 70%, Ni 30%", "motion": "stretches Ni–F"}, {"frequency_cm-1": 435, "symmetry": "A1g", "relative_intensity": null, "raman_active": true, "kinetic_energy": "F 100%", "motion": "stretches Ni–F"}, {"frequency_cm-1": 435, "symmetry": "A2u (∥ c)", "relative_intensity": 8, "raman_active": false, "kinetic_energy": "F 86%", "motion": "stretches Ni–F"}, {"frequency_cm-1": 459, "symmetry": "A2u (∥ c)", "relative_intensity": 0, "raman_active": false, "kinetic_energy": "F 75%, Ni 23%", "motion": "stretches Ni–F"}, {"frequency_cm-1": 485, "symmetry": "A1g", "relative_intensity": null, "raman_active": true, "kinetic_energy": "F 94%", "motion": "stretches Ni–F"}]}, "ground_state": {"method": "r²SCAN+U", "program": "dft", "energy_above_hull_meV_per_atom": 0, "magnetic_order": "antiferromagnetic"}, "notes_on_the_results": {"notes": ["The Born charges, as means over directions and each element's atoms, are 1.38 for Cs, 2.48 for Cd, 2.07 for Ni and −1.18 for F. A line's dipole needn't follow from the mean Born charges, since their principal values run from 1.72 to 2.46 for Ni and from −1.74 to −0.90 for F."]}, "run_times": {"this_property": ["r²SCAN+U finite-difference Γ-point phonons with their ground state (40 atoms, 18 k-points, spin-polarised): 24 min on 16 vCPUs (AMD EPYC).", "r²SCAN+U single point with Berry-phase polarisation, 37 runs (40 atoms, 36 k-points, spin-polarised): 28 to 80 s each on 16 vCPUs, summing to 35 min.", "HSE06 single point (40 atoms, 9 k-points, spin-polarised): 57 s on 16 vCPUs (AMD EPYC).", "HSE06 DFPT permittivity and Born charges with their ground state (40 atoms, 9 k-points, further k-points of its own for the field's response, spin-polarised): 8.3 min on 32 vCPUs (Intel Xeon).", "Together these used 21 vCPU-hours."]}}